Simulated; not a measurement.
{"formula": "Pd4Pt3Zn2", "space_group": "C2/m", "property": "optical response and colour of a metal", "method": {"name": "r²SCAN", "program": "dft", "known_error": "In our tests on 21 metals, its reflectance near 633 nm missed the measured one by 4 percentage points in the median, but by 19 to 28 in copper, TiN and AuAl₂, and in an earlier test by 38 in VN."}, "notes": ["The spectrum is that of independent particles, without local fields or spin–orbit coupling. The free electrons' damping isn't calculated, but taken as 0.1 eV. The transitions between bands are smeared by 0.1 eV, and their lifetimes, which would smooth peaks and dips, are left out.", "A reflectance is a flat surface's at normal incidence, and the colour is that of its mirror reflection in daylight. They and ε are means over polarisations. The film is free-standing and has that mean ε, and the sunlight is AM1.5G. The sphere is far smaller than the wavelength, and a value for a range is a mean over photon energy.", "The lowest plasmon is taken as the first energy at which ε₁ rises through zero with an ε₂ under 2, or under 5 if that zero is sharp."], "structure": {"cell": {"a": 11.808, "b": 3.935, "c": 6.003, "beta": 108.97}, "sites": [["Pd", "4i", 0.2233, 0, 0.3232], ["Pd", "4i", 0.445, 0, 0.6684], ["Pt", "2a", 0, 0, 0], ["Pt", "4i", 0.1165, 0, 0.6814], ["Zn", "4i", 0.338, 0, 0.9967]], "relaxed_in": "r²SCAN", "starting_structure": "a calculated one from the Alexandria database"}, "values": {"unscreened_plasma_energy_of_free_electrons_eV": 4.35, "least_unscreened_plasma_energy_over_polarisations_eV": 3.04, "polarisation_of_plasmon_and_onset": "in the direction in which the crystal conducts best", "lowest_plasmon_eV": null, "interband_onset_eV": null, "reflectance_percent": {"450 nm": 62, "550 nm": 68, "633 nm": 70, "650 nm": 71}, "permittivity_at_633_nm": {"ε1": -15, "ε2": 22}, "interband_ε2": {"0.5 eV": 112, "0.75 eV": 76, "1 eV": 64, "1.25 eV": 45, "1.5 eV": 33, "2 eV": 21, "3 eV": 10, "5 eV": 5.3}, "plasmonic_quality_−ε1/ε2_at_633_nm": 0.65, "colour_CIELAB": {"L*": 86, "a*": 0, "b*": 5, "C*": 5}, "sunlight_absorbed_by_an_opaque_piece_percent": 29, "daylight_through_a_10_nm_film_percent": 21, "width_of_hyperbolic_range_eV": 0.0, "absorption_of_a_small_sphere_in_water_um2_per_um3": {"400 to 700 nm": 16, "700 to 1350 nm": 3.0}, "mean_interband_ε2_from_800_to_2500_nm": 62}, "ground_state": {"method": "r²SCAN", "program": "dft", "energy_above_hull_meV_per_atom": 23, "magnetic_order": "none"}, "notes_on_the_results": {"notes": ["The free electrons' plasma energy is 4.35 eV (5.0 along b, 4.7 at 3° from a and 3.0 nearly perpendicular to the ab plane). The plasmon is given for light polarised in the direction in which the crystal conducts best. That polarisation's ε₁ first rises through zero at 7.56 eV, but with an ε₂ of 3.5 that is too damped to count as a plasmon. With such a loss a zero counts only if its width is under a fifth of its energy, and this one's width is more than that energy. That polarisation has no plasmon up to 24 eV.", "For light polarised in the direction in which the crystal conducts best, the ε₂ of the transitions between bands is already over 1 at 0.3 eV, the lowest energy that is looked at, so no onset is given.", "At 633 nm, depending on the polarisation, the reflectance runs from 69 to 72%, a contrast of 4 points by the unrounded values.", "The absorption of a small sphere of it in water has no strong, clear peak between 0.5 and 5 eV, but rises to 88 μm² per μm³ by 5 eV. The sphere's plasmon needs ε₁ near −3.5 and a small ε₂.", "From 0.39 eV to 1.00 eV, ε₁ is negative for one polarisation and positive for another, and that is the widest of several such stretches. But to count as hyperbolic it has to be larger in size than ε₂ in both, and no such range is 0.05 eV wide. Within that stretch it comes nearest at 0.84 eV, where ε is −42 + 65i at 4° from a and 9.8 + 79i nearly perpendicular to the ab plane."]}, "run_times": {"this_property": ["r²SCAN single point with independent-particle optics (9 atoms, 525 k-points, 153 bands, k·p interpolation between the k-points): 64 s on 16 vCPUs (AMD EPYC)."]}}